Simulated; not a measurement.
{"formula": "LaAsS", "space_group": "Pnma", "property": "Seebeck coefficient against doping and temperature", "of": {"carriers": "electrons"}, "method": {"name": "Boltzmann equation at a constant relaxation time, on r²SCAN's bands with spin–orbit coupling", "program": "The DFT code and BoltzTraP2 26.3.1", "known_error": "In our tests on six undoped semimetals at 300 K, it had the wrong sign in four, and missed the measured coefficients by 9 to 177 μV/K. In later tests with the DFT code on ScAs and WSi₂, whose bands overlap by over 1 eV, it had the right signs, and missed their small coefficients by up to 7 μV/K. In our tests on 18 doped crystals with gaps under 1 eV in r²SCAN, it missed 76 measured coefficients by 24 μV/K in the median, and nine in ten by under 100."}, "notes": ["BoltzTraP2 interpolated the bands from 396 k-points that symmetry leaves distinct, and misses further points near the edges by about 4 meV.", "The undoped values hang on the gap, and the coefficient above all on the assumption that electrons and holes have the same relaxation time.", "Each mass is that of one parabolic band with as many electrons and the same conductivity or Seebeck coefficient. Those are of the electrons alone, and count the undoped crystal's own among them.", "While one sign of carrier conducts, the coefficient depends on how the relaxation time changes with energy, and not on its length. The second set of values has scattering in proportion to the density of states, which in doped crystals missed measurements by more, nearly always falling short, and sometimes had the wrong sign.", "Doping only moves the Fermi level in the static crystal's bands, which is crude at 10²¹ per cm³. Phonon drag and polarons are left out, and whether the crystal can be so doped or so heated isn't calculated."], "caution": "Some of these results are doubtful; see the notes after them.", "structure": {"cell": {"a": 17.784, "b": 3.975, "c": 4.083}, "sites": [["La", "4c", 0.1464, 0.25, 0.2305], ["As", "4c", 0.0025, 0.25, 0.6965], ["S", "4c", 0.3142, 0.25, 0.2335]], "relaxed_in": "r²SCAN", "starting_structure": "a calculated one from the Materials Project"}, "values": {"net_doping_per_cm3": [1e+18, 1e+19, 1e+20, 1e+21], "seebeck_coefficient_microvolt_per_K": {"300 K": [-119, -153, -41, null], "600 K": [-49, -116, -85, null], "900 K": [-56, -81, -117, null]}, "seebeck_coefficient_with_scattering_by_density_of_states_microvolt_per_K": {"300 K": [-101, -119, 5, null], "600 K": [-37, -78, -19, null], "900 K": [-34, -44, -40, null]}, "seebeck_coefficient_by_axis_microvolt_per_K": {"a": {"300 K": [-16, -131, -91, null], "600 K": [58, -59, -214, null], "900 K": [-13, -66, -236, null]}, "b": {"300 K": [-134, -156, -40, null], "600 K": [-68, -128, -82, null], "900 K": [-74, -95, -114, null]}, "c": {"300 K": [-68, -142, -45, null], "600 K": [16, -72, -94, null], "900 K": [1, -30, -123, null]}}, "conductivity_over_relaxation_time_1e18_per_ohm_m_s": {"300 K": [1.4, 5.3, 28, null], "600 K": [5.3, 6.5, 26, null], "900 K": [10, 11, 23, null]}, "conductivity_over_relaxation_time_by_axis_1e18_per_ohm_m_s": {"a": {"300 K": [0.017, 0.053, 0.22, null], "600 K": [0.081, 0.081, 0.37, null], "900 K": [0.21, 0.21, 0.54, null]}, "b": {"300 K": [3.2, 13, 69, null], "600 K": [12, 16, 63, null], "900 K": [23, 25, 56, null]}, "c": {"300 K": [0.86, 3.0, 15, null], "600 K": [3.5, 3.9, 14, null], "900 K": [6.8, 6.9, 13, null]}}, "undoped_seebeck_coefficient_microvolt_per_K": {"300 K": -25, "600 K": -38, "900 K": -54}, "undoped_seebeck_coefficient_with_scattering_by_density_of_states_microvolt_per_K": {"300 K": -21, "600 K": -30, "900 K": -33}, "undoped_seebeck_coefficient_by_axis_microvolt_per_K": {"a": {"300 K": 92, "600 K": 70, "900 K": -7}, "b": {"300 K": -43, "600 K": -58, "900 K": -71}, "c": {"300 K": 33, "600 K": 28, "900 K": 4}}, "undoped_conductivity_over_relaxation_time_1e18_per_ohm_m_s": {"300 K": 1.2, "600 K": 5.2, "900 K": 9.9}, "undoped_conductivity_over_relaxation_time_by_axis_1e18_per_ohm_m_s": {"a": {"300 K": 0.017, "600 K": 0.083, "900 K": 0.21}, "b": {"300 K": 2.8, "600 K": 12, "900 K": 23}, "c": {"300 K": 0.81, "600 K": 3.6, "900 K": 6.8}}, "undoped_carriers_of_each_sign_per_cm3": {"300 K": 1.1e+18, "600 K": 7.4e+18, "900 K": 2.1e+19}, "fermi_level_above_the_conduction_band_bottom_eV": {"300 K": [-0.04, 0.02, 0.17, null], "600 K": [-0.05, -0.01, 0.15, null], "900 K": [-0.04, -0.02, 0.12, null]}, "conductivity_mass_in_electron_masses": {"300 K": [0.048, 0.054, 0.1, null], "600 K": [0.07, 0.073, 0.11, null], "900 K": [0.098, 0.1, 0.13, null]}, "seebeck_mass_in_electron_masses": {"300 K": [0.31, 0.31, 0.29, null], "600 K": [0.31, 0.31, 0.33, null], "900 K": [0.34, 0.34, 0.37, null]}, "highest_power_factor_over_relaxation_time_1e10_W_per_m_K2_s": {"300 K": 13, "600 K": 21, "900 K": 34}, "doping_at_that_power_factor_per_cm3": {"300 K": 1e+19, "600 K": 5e+19, "900 K": 2e+20}, "seebeck_coefficient_at_that_power_factor_microvolt_per_K": {"300 K": -144, "600 K": -116, "900 K": -98}, "with_a_coefficient_of_at_least_100_microvolt_per_K": {"highest_power_factor_over_relaxation_time_1e10_W_per_m_K2_s": {"900 K": 34}, "doping_at_that_power_factor_per_cm3": {"900 K": 2e+20}, "seebeck_coefficient_at_that_power_factor_microvolt_per_K": {"900 K": -101}}, "gap_of_these_bands_eV": 0.11}, "ground_state": {"method": "r²SCAN", "program": "dft", "energy_above_hull_meV_per_atom": 0, "magnetic_order": "none"}, "notes_on_the_results": {"notes": ["The undoped crystal's own electrons and holes change the coefficient by 10 μV/K or more up to 10¹⁸ per cm³ at 300 K, up to 10¹⁹ at 600 K and up to 10²⁰ at 900 K, and the second set's often at heavier doping and lower temperature too. Those values hang on the gap, and on giving electrons and holes the same relaxation time. r²SCAN usually makes a gap too narrow. HSE06 gives these bands a gap of 0.11 eV.", "The bands have a gap of 0.11 eV, against a gap or overlap of under 0.05 eV without spin–orbit coupling. A narrow gap or an overlap can change much with the method, and these results with it. r²SCAN puts empty f bands too low and filled ones too high, so these results would be unreliable if the narrow f bands of La lay near a band edge, which this calculation doesn't tell.", "Within 0.3 eV of their bottom, the conduction bands have minima at a point near k = (0.25, 0.04, 0.49) (2 valleys), at a point near k = (0.5, 0.04, 0.5) (2 valleys, 0.01 eV higher) and at Γ (one valley, 0.23 eV higher). Here k is in the reciprocal axes of the conventional cell. Valleys with a barrier of under 15 meV between them count as one.", "If the real crystal has a gap, even HSE06 may leave it too narrow or closed, since the structure was relaxed without one, which can move the bonds that set it.", "A null Seebeck coefficient at one doping is where the Fermi level would lie over 0.5 eV beyond the gap, which wasn't calculated.", "The values without an axis are for grains of all orientations side by side. It can conduct under 5% as well along a as it does at best, so the coefficient there is of little use, and a few carriers of the other sign can set it.", "The highest power factor is sought among the dopings of 10¹⁷ to 10²¹ per cm³ that give the coefficient the carriers' own sign, and leave the Fermi level within 0.5 eV of the gap. At 900 K its coefficient is under 100 μV/K in size, so the carriers' own conduction of heat would leave a poor thermoelectric.", "The remaining notes are on the crystal's structure and ground state.", "Learned potentials relaxed some other structures of this formula and put them higher, and DFT didn't calculate them, so one may still be lower.", "The ground state's bands, in r²SCAN, touch or overlap only slightly, and that functional can close a real gap."]}, "run_times": {"this_property": ["r²SCAN+SOC single point with band energies, 4 runs (12 atoms, 64 k-points): from 33 s (bands at 42 k-points) to 91 s (bands at 189 k-points) on 16 vCPUs (AMD EPYC), summing to 3.8 min.", "BoltzTraP2, band interpolation and Boltzmann transport (12 atoms, 9 bands, 396 irreducible k-points): 16 s on 4 vCPUs (AMD EPYC).", "BoltzTraP2, band interpolation and search for valleys (12 atoms, 9 bands, 396 irreducible k-points): 12 s on 4 vCPUs (AMD EPYC).", "Together these used 62 vCPU-minutes."]}}